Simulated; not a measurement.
{"title": "The binding of W–W pairs in Cu", "host": {"structure": "face-centred cubic", "space_group": "Fm-3m (225)", "sites_in_the_supercell": 108, "its_shortest_side_Å": 10.7}, "method": "Plane-wave PAW DFT in VASP 6.6.1, at 0 K and with no zero-point energy, in one periodic supercell of the ideal crystal. The learned potential PET-MAD proposed starts, and r²SCAN relaxed them. PBEsol and RPBE are single points on those structures, scaled to each one's own volume, and might themselves prefer others. All three share r²SCAN's corrections for a denser k-mesh and for elastic images. Relaxations were at a fixed lattice, at 420 eV on a 2×2×2 shifted mesh. The pairs' began shaken, and any symmetry that they nearly ended with was then made exact. The guests' values are from final single points at 500 eV, on a 4×4×4 shifted mesh, with Gaussian smearing of 0.2 eV extrapolated to none. The denser mesh is 6×6×6 shifted, with r²SCAN's density held, so VASP warns of its stress and forces, which aren't used. The potential relaxed 16 placings of the pair, and r²SCAN 3 of those: the nearest few, and the potential's lowest. So a lower form, or a bound one further apart, can have been missed. Alone, W was relaxed with spin. No lone moment over 0.15 μB lasted, so the pairs were first relaxed without spin, and their final points started with moments of one sign. A run with spin began with a few cycles of PBEsol+U, which aren't meant to converge, so that its moments started full. No value has a U.", "definitions": "A binding energy is the total energy of the two lone guests' cells, less that of the pair's cell and the perfect one, so it's positive where they attract. It's corrected for each cell's elastic energy with its periodic images, by point dipoles in an anisotropic continuum, from r²SCAN's stresses and stiffness in all three methods. Each guest is on the site that r²SCAN found lowest for it alone, of those listed as tried, and may shift in a pair. Only the lowest place of each sort is given, and another, such as a second kind of void, can lie within 0.03 eV. The host lacks only the atoms that the guests replace. No further vacancy, antisite or third guest takes part, and nothing precipitates, though any of those may lie far lower. Spins are collinear, with no spin–orbit coupling. A relaxation volume is that by which the free crystal would swell, and a moment is that in the atom's own sphere. A guest's neighbours are the host's atoms up to 0.35 Å beyond its nearest. A lone guest's offset of under 0.1 Å from its site may only be left from a shaken start.", "lab_check": "Pairs of two substitutional guests narrowly missed one of our marks against measurements. For five first-neighbour pairs of In in Cu and Ag, measured by perturbed angular correlation (tabulated by Baumvol et al., Phys. Rev. B 22, 5115), r²SCAN's mean error is 0.032 eV, or 29% of their mean binding, where the mark was 30%. But its mean error in their differences is 78% of the mean difference, where the mark was 70%. The sign is right in those five, and in five of six others of In in Ag (measured by Sternik and Królas). The sixth, In–Mn, attracts in the lab, while r²SCAN finds next to no binding. No other host, and no non-metal guest, was checked.", "known_errors": "The cell's size is probably the largest error. Going from 108 to 256 atoms moved r²SCAN's binding energy of the closest pair by 0.004 eV (2%) for Al–Al in Cu and 0.005 (10%) for Cu–Cu in Al, but by 0.08 (48%) for Ti–O in Al, whose greatest fell by 0.06 (60%). So one of under about 0.1 eV may be the cell's, even where the methods agree. Relaxing at the coarser settings can leave 0.02 eV, which is 20% of a weak binding of 0.1 eV. In five cases, denser meshes moved r²SCAN's by up to 0.024 eV (at most 14% of a case's largest), and the other two methods', with the shared correction, by up to 0.04 (at most 42%). In two, a higher cutoff with harder datasets moved them by up to 0.008 eV (5%). Those tests moved a lone guest's relaxation volume by up to 1.3 Å³ (20%). A harder search with the same potential, from another seed, found no lower pair in 6 of 6 cases. All these tests were in Al or Cu, but for one of the self-consistent mesh in Mo. Halving the smearing moves a binding energy by 0.005 eV on average (5% of a weak one), and by up to 0.025. No second code has repeated these values.", "host's_volume_per_atom_Å³": {"r²SCAN": 11.39, "PBEsol": 11.31, "RPBE": 12.41}, "lone_guests_in_r²SCAN": {"W": {"site": "in place of Cu", "neighbours_Å": "12 Cu at 2.57", "off_its_site_Å": 0.0, "Bader_charge": 0.55, "moment_μB": 0.0, "relaxation_volume_Å³": 5.9, "principal_elastic_dipoles_eV": [6.0, 6.0, 6.0]}}, "pairs": [{"distance_Å": 2.48, "binding_energy_eV": {"r²SCAN": 1.054, "PBEsol": 0.994, "RPBE": 1.092}, "of_which_the_corrections_eV": {"for_images": 0.019, "to_the_densest_mesh": 0.032}, "r²SCAN": {"their_sites'_distance_Å": 2.53, "shared_neighbours": 4, "change_in_relaxation_volume_Å³": 0.4, "host's_largest_move_Å": 0.11, "first W": {"neighbours_Å": "2 Cu at 2.58, 4 Cu at 2.59, 5 Cu at 2.61", "off_its_site_Å": 0.02, "Bader_charge": 0.48, "moment_μB": 0.0}, "second W": {"neighbours_Å": "2 Cu at 2.58, 4 Cu at 2.59, 5 Cu at 2.61", "off_its_site_Å": 0.02, "Bader_charge": 0.48, "moment_μB": 0.0}}}, {"distance_Å": 3.64, "binding_energy_eV": {"r²SCAN": 0.123, "PBEsol": 0.113, "RPBE": 0.143}, "of_which_the_corrections_eV": {"for_images": 0.013, "to_the_densest_mesh": 0.024}, "r²SCAN": {"their_sites'_distance_Å": 3.57, "shared_neighbours": 4, "change_in_relaxation_volume_Å³": 0.1, "host's_largest_move_Å": 0.05, "first W": {"neighbours_Å": "4 Cu at 2.55, 4 Cu at 2.58, 4 Cu at 2.59", "off_its_site_Å": 0.03, "Bader_charge": 0.58, "moment_μB": 0.0}, "second W": {"neighbours_Å": "4 Cu at 2.55, 4 Cu at 2.58, 4 Cu at 2.59", "off_its_site_Å": 0.03, "Bader_charge": 0.58, "moment_μB": 0.0}}}, {"distance_Å": 4.42, "binding_energy_eV": {"r²SCAN": 0.193, "PBEsol": 0.201, "RPBE": 0.204}, "of_which_the_corrections_eV": {"for_images": 0.015, "to_the_densest_mesh": 0.021}, "r²SCAN": {"their_sites'_distance_Å": 4.37, "shared_neighbours": 2, "change_in_relaxation_volume_Å³": 0.0, "host's_largest_move_Å": 0.05, "first W": {"neighbours_Å": "5 Cu at 2.56, 6 Cu at 2.57, 1 Cu at 2.59", "off_its_site_Å": 0.02, "Bader_charge": 0.56, "moment_μB": 0.0}, "second W": {"neighbours_Å": "5 Cu at 2.56, 6 Cu at 2.57, 1 Cu at 2.59", "off_its_site_Å": 0.02, "Bader_charge": 0.56, "moment_μB": 0.0}}}], "greatest_binding_energy_of_these_eV": {"r²SCAN": 1.054, "PBEsol": 0.994, "RPBE": 1.092}, "the_methods'_agreement": {"the_closest_form": "attracts in r²SCAN, PBEsol and RPBE", "each_method's_lowest_form": "attracts in r²SCAN, PBEsol and RPBE", "methods_that_prefer_another_form_than_r²SCAN's_by_over_0.02_eV": "none"}, "pairing_constant": {"about": "The number of pairs over the product of the lone guests' numbers, all three counted per host atom, in a dilute solution at equilibrium. It's summed over the listed forms that bind, each by its number of orientations, and has no vibrational or magnetic entropy, so it's good only to an order of magnitude at best. It's less sure where a lone guest rattles on its site, as F does in Cu, whose 24 orientations could as well count as one. The guests may not move fast enough to reach it.", "log10_at_100_°C": {"r²SCAN": 15.0, "PBEsol": 14.2, "RPBE": 15.5}, "log10_at_400_°C": {"r²SCAN": 8.7, "PBEsol": 8.2, "RPBE": 9.0}}, "atoms_near_r²SCAN's_lowest_pair_Å": "W 0.00 0.00 0.00; W 1.75 -1.75 0.00; Cu 1.81 1.84 0.00; Cu 3.59 0.05 0.00; Cu -0.05 -3.59 0.00; Cu -1.84 -1.81 0.00; Cu -1.84 0.02 1.83; Cu -0.02 1.84 1.83; Cu 1.77 -3.59 1.83; Cu -1.84 0.02 -1.83; Cu -0.02 1.84 -1.83; Cu 1.77 -3.59 -1.83; Cu 3.59 -1.77 1.83; Cu 3.59 -1.77 -1.83; Cu 1.82 0.07 1.87; Cu -1.85 1.85 0.00; Cu 1.82 0.07 -1.87; Cu -0.07 -1.82 1.87; Cu 3.60 -3.60 0.00; Cu -0.07 -1.82 -1.87", "doubts": ["Some of these results are doubtful; see the notes after them."], "notes_on_the_results": {"doubts": ["r²SCAN's binding energy is still +0.19 eV in the farthest form, so further shells, and the guests' periodic images, may matter too."]}, "run_times": ["a reference's energy against its size, by r²SCAN in VASP (1 atoms): 138 s on 32 vCPUs (AMD EPYC).", "a reference's energy against its size, by PBEsol in VASP (1 atoms): 50 s on 32 vCPUs (AMD EPYC).", "a reference's energy against its size, by RPBE in VASP (1 atoms): 55 s on 32 vCPUs (AMD EPYC).", "a relaxation by r²SCAN at the quick settings, in VASP, 5 runs (108 atoms): 539 to 4,965 s each on 32 vCPUs (AMD EPYC, Intel Xeon).", "the strained host, for its stiffness, by r²SCAN in VASP, 6 runs (1 atoms): 391 to 592 s each on 32 vCPUs (AMD EPYC).", "tests of the perfect cell for a distortion and a moment, by r²SCAN in VASP (108 atoms): 4,659 s on 32 vCPUs (AMD EPYC).", "a single point by r²SCAN at the final settings, and on a denser mesh with its density held, in VASP, 5 runs (108 atoms): 1,331 to 19,819 s each on 32 vCPUs (AMD EPYC, Intel Xeon).", "a search with the learned potential PET-MAD, 2 runs: 30 to 63 s each on 8 vCPUs (AMD EPYC, Intel Xeon).", "a single point by PBEsol at the final settings, in VASP, 5 runs (108 atoms): 366 to 2,506 s each on 32 vCPUs (AMD EPYC, Intel Xeon).", "a single point by RPBE at the final settings, in VASP, 5 runs (108 atoms): 449 to 1,931 s each on 32 vCPUs (AMD EPYC, Intel Xeon)."]}